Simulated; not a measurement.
{"formula": "Ag7Sn", "space_group": "Fm-3m", "property": "relaxed structure and formation energy", "method": {"name": "r²SCAN", "program": "dft", "known_error": "On alloys and other crystals with few anions or none in our tests, it missed measured formation enthalpies by 0.05 eV per atom and volumes by 1.5% on average. Its competing phases and elements may have used any of our builds. Put on one zero, their energies agreed within 0.13 meV per atom in nine of ten, but about one magnetic run in fifty ended in another state."}, "notes": ["A learned potential took the relaxation's first steps, and DFT finished it. No distortion of lower symmetry was looked for, except any that an order of spins or orbitals brings, so the crystal may be unstable against one.", "The values with spin–orbit coupling rest on a further run, with no atom moved. All the others leave it out.", "The hull is built from a list of measured and predicted phases of these elements, in the same method. Most of those were relaxed by a learned potential and then loosely by DFT, which in a few left the potential's cell as it was.", "In our tests the cohesive energies of 22 transition metals missed by 0.4 eV per atom on average, and a compound carries its elements' errors in proportion.", "The states at the Fermi level are averaged over about 0.1 eV.", "A label such as Ag1 counts that element's sites, in the structure's order.", "The formation energy is relative to fcc Ag and grey Sn.", "Our list of phases has no other structure of this formula, so none was compared.", "r²SCAN puts grey tin, the reference for Sn, about 0.1 eV per atom too far below white tin, the metal (against the real difference in Mehl et al., arXiv:2010.07168). So a metal's formation energy can be about 0.1 eV too high for each Sn atom, as our fit to measured intermetallics also finds, with a wide scatter. That changes its energy above the hull only where elemental Sn is a competing phase."], "structure": {"cell": {"a": 8.317}, "sites": [["Ag", "4a", 0, 0, 0], ["Ag", "24d", 0, 0.25, 0.25], ["Sn", "4b", 0.5, 0.5, 0.5]], "relaxed_in": "r²SCAN", "before_relaxation": {"source": "a calculated one from the Alexandria database", "space_group": "Fm-3m", "cell": {"a": 8.413}, "sites": [["Ag", "4a", 0, 0, 0], ["Ag", "24d", 0, 0.25, 0.25], ["Sn", "4b", 0.5, 0.5, 0.5]]}}, "values": {"formation_energy_eV_per_atom": 0.012, "energy_above_hull_meV_per_atom": 12, "cohesive_energy_eV_per_atom": 2.91, "band_gap_eV": 0.0, "states_at_fermi_level_per_eV_per_atom": 0.21, "unenhanced_sommerfeld_coefficient_mJ_per_K2_per_mol_of_atoms": 0.49, "density_g_per_cm3": 10.09, "volume_Å3_per_atom": 17.98, "magnetic_order": "none", "formation_energy_with_spin_orbit_eV_per_atom": 0.013, "band_gap_with_spin_orbit_eV": 0.0, "states_at_fermi_level_with_spin_orbit_per_eV_per_atom": 0.21, "dimensions_of_bonding": 3, "is_polar": false, "nearest_neighbours_Å": {"Ag–Ag": 2.94, "Ag–Sn": 2.94}, "neighbours": {"Ag1": "12 Ag at 2.94 Å [cuboctahedron]", "Ag2": "10 Ag at 2.94 Å and 2 Sn at 2.94 Å [cuboctahedron]", "Sn": "12 Ag at 2.94 Å [cuboctahedron]"}, "lowest_mixture_of_other_formulas": [{"formula": "Ag", "share_of_atoms": 0.875}, {"formula": "Sn", "share_of_atoms": 0.125}], "energy_above_that_mixture_meV_per_atom": 12}, "notes_on_the_results": {"notes": ["The relaxed crystal is itself among the listed phases, one from Alexandria.", "No lower state came from starting with parallel spins."]}, "run_times": {"relaxation_and_ground_state": ["The learned potential PET-MAD, first guess at the structure, which DFT may not use (8 atoms): 17 s on 4 vCPUs (AMD EPYC).", "r²SCAN single point, 5 runs (8 atoms): from 4 s (9×9×9 k-mesh) to 16 s (6×6×6 k-mesh, light settings) on 4 vCPUs, summing to 40 s.", "r²SCAN relaxation (8 atoms, 7×7×7 k-mesh, 5 steps): 15 s on 4 vCPUs (Intel Xeon Platinum 8375C).", "r²SCAN single point with band energies (8 atoms, 7×7×7 k-mesh, bands at 68 k-points): 9 s on 4 vCPUs (AMD EPYC 9R45).", "r²SCAN single point with density of states (8 atoms, 5×5×5 k-mesh, 10×10×10 k-mesh for the density of states): 9 s on 4 vCPUs (Intel Xeon 6975P-C).", "r²SCAN+SOC single point with density of states (8 atoms, 5×5×5 k-mesh, 10×10×10 k-mesh for the density of states): 14 s on 4 vCPUs (AMD EPYC 9R45).", "Together these used 6.9 vCPU-minutes."]}}